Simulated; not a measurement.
{"formula": "Cr5Al", "space_group": "Cmmm", "property": "refractive index and optical absorption", "method": {"name": "r²SCAN by independent particles, moved to HSE06's gap, without excitons, local fields, phonons or spin–orbit coupling", "program": "dft", "known_error": "We have no test on magnets, and in our tests on 54 other crystals with direct gaps over 1.2 eV, it missed the refractive index measured below the gap by 3% on average."}, "notes": ["In a magnet one shift for all transitions is crude, and those within an ion's own shell, which colour many such crystals, are missing.", "HSE06 can open a false gap in a magnetic chalcogenide, pnictide or intermetallic compound of V, Cr, Fe, Co or Ni that is really a metal, or make a real gap far too wide: in one of our tests three times the measured one.", "The onsets share the error of HSE06's gap. In our tests on 44 magnetic insulators of 3d metals, HSE06 missed the measured gap, mostly an edge of absorption, by 0.7 eV on average, and was usually too wide.", "The remaining notes are on the crystal's structure and ground state.", "r²SCAN puts the magnetic metals Cr, Fe and Co too low in energy beside many of their compounds, so one that has been made can seem unstable, most of all where that element is among its competing phases.", "r²SCAN can choose the wrong magnetic order, or give one to a crystal that really has none."], "caution": "Some of these results are doubtful; see the notes after them.", "values": {"refractive_index_at_long_wavelengths": 5.98, "electronic_permittivity": 35.8, "refractive_index_at_589_nm": 3.76, "refractive_index_at_589_nm_by_polarisation": {"along a": 3.98, "along b": 3.67, "along c": 3.66}, "birefringence_at_long_wavelengths": 0.612, "birefringence_at_589_nm": 0.316, "abbe_number": null, "onset_of_direct_absorption_at_1_per_μm_eV": 0.41, "onset_above_band_gap_eV": 0.34, "onset_of_direct_absorption_at_10_per_μm_eV": 0.81, "direct_absorption_at_589_nm_per_μm": 55, "efficiency_of_an_ideal_solar_cell_0.5_μm_thick_by_direct_absorption_percent": 0.1}, "structure": {"cell": {"a": 2.994, "b": 12.637, "c": 4.218}, "sites": [["Cr", "2a", 0, 0, 0], ["Cr", "4i", 0, 0.3359, 0], ["Cr", "4j", 0, 0.1707, 0.5], ["Al", "2c", 0.5, 0, 0.5]], "relaxed_in": "r²SCAN", "starting_structure": "a calculated one from the Alexandria database"}, "ground_state": {"method": "r²SCAN", "program": "dft", "energy_above_hull_meV_per_atom": 16, "magnetic_order": "antiferromagnetic"}, "notes_on_the_results": {"notes": ["Every transition is moved down by 0.01 eV, which makes the least direct gap 0.29 eV, as in HSE06. The band gap in HSE06 is 0.07 eV, and without phonons nothing is absorbed between the two.", "The transition across r²SCAN's least direct gap is forbidden or nearly so: its Kane energy 2|p|²/m is under 0.01 eV. The first transition at that point whose mean Kane energy is 1 eV or more lies 0.10 eV higher.", "Some polarisation reaches 1 per μm at 0.39 eV, and at 0.53 eV all of them do, a spread of 0.13 eV. By axis, it is first reached at 0.39 eV along a, 0.53 eV along b and 0.42 eV along c.", "Up to 7 eV, the mean ε₂, smoothed by 0.1 eV, has peaks of 36 at 1.5 eV and 25 at 3.0 eV.", "Light of 589 nm lies above the direct gap, so the index there is the real part of a complex one, which we haven't tested and which can change fast with the wavelength. The mean index rises by 0.1115 from 656 to 486 nm, for an Abbe number of 24.8, which doesn't count, since the crystal absorbs at or near those wavelengths.", "Sunlight (AM1.5G) offers 69.0 mA/cm² above the band gap of 0.07 eV, of which a film 500 nm thick on a mirror, with no reflection at its front, absorbs 66.9 by direct transitions. With only the radiative loss of a perfect absorber with that gap, a film's efficiency would be 0.1%.", "The remaining notes are on the crystal's structure and ground state.", "Calculated moments can open a gap as narrow as this crystal's in one that is really a metal, as r²SCAN's do in TaSe₂, though a real gap may also be wider."]}, "run_times": {"this_property": ["HSE06 single point with band energies, 3 runs (12 atoms, 64 k-points, spin-polarised): from 39 s to 53 s (both of those: bands at 4 k-points) on 16 vCPUs (Intel Xeon), summing to 2.3 min.", "HSE06 single point (12 atoms, 64 k-points, spin-polarised): 69 s on 16 vCPUs (Intel Xeon).", "r²SCAN single point with independent-particle optics (12 atoms, 252 k-points, 126-point k-mesh for the optics, 159 bands, k·p interpolation between the k-points, spin-polarised): 4.5 min on 4 vCPUs (Intel Xeon).", "r²SCAN single point with independent-particle optics (12 atoms, 252 k-points, 1 k-point for the optics, 65 empty bands, spin-polarised): 1.8 min on 4 vCPUs (Intel Xeon).", "Together these used 80 vCPU-minutes."]}}